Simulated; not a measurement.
{"formula": "CuGaS2", "space_group": "I-42d", "property": "the elastic constants, and the bulk, shear and Young's moduli", "method": {"name": "small strains, starting from the crystal as relaxed in r²SCAN", "program": "VASP 6.6.1", "run_in": "r²SCAN", "as_run": ["VASP strained the relaxed crystal, in r²SCAN."], "in_general": "The cell is strained slightly along each independent direction, its atoms are relaxed, and the elastic constants are read from the stresses, in the ground state's own method and magnetic order. The moduli are Hill's means for a dense polycrystal at 0 K. They say how a perfect crystal gives at first, and nothing of when it yields or breaks. Our DFT code, VASP or ABINIT gives the forces and stresses, and our own scripts fit the constants to them. Outside our DFT code they also relax the atoms, and they correct VASP's stress for its cutoff."}, "notes": ["VASP strained the relaxed crystal, in r²SCAN."], "structure": {"cell": {"a": 5.316, "c": 10.512}, "sites": [["Cu", "4a", 0, 0, 0], ["Ga", "4b", 0, 0, 0.5], ["S", "8d", 0.2497, 0.25, 0.125]], "relaxed_in": "r²SCAN", "starting_structure": "a measured one from the Crystallography Open Database"}, "values": {"bulk_modulus_in_GPa": 87, "shear_modulus_in_GPa": 39, "Young's_modulus_in_GPa": 103}, "notes_on_the_results": {"notes": ["Elastic constants in GPa (atoms relaxed under strains of about 1%, x along a and y in the plane of a and b): C₁₁ = 118, C₁₂ = 69.5, C₁₃ = 70.9, C₃₃ = 121, C₄₄ = 54.5, C₆₆ = 54.8.", "A polycrystal, by Hill's mean: bulk modulus 86.5 GPa, shear modulus 39.4 GPa, Young's modulus 103 GPa, Poisson's ratio 0.30."]}, "run_times": {"this_calculation": ["The learned potential PET-OMat, finite-difference Hessian to precondition DFT's relaxation, 4 runs (8 atoms): 9 s each on 4 vCPUs (AMD EPYC), summing to 36 s.", "VASP, r²SCAN relaxation in a fixed cell for the elastic constants, 4 runs (8 atoms, 147 k-points, 3 steps): 4.2 to 5.5 min each on 16 vCPUs (AMD EPYC), summing to 20 min.", "Together these used 5.3 vCPU-hours."]}}